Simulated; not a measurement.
{"step": "SiI2CH2CHCH2* → CH2CHCH2* + SiI2*", "face": "CoSi₂(110)", "about": "Part of a network of reactions for the thermal atomic layer deposition of CoSi2 on itself. The slab was cut from the crystal at rev-vdW-DF2's lattice (a = 5.349 Å), and is 7.6 Å thick, with its lowest 60% of atoms held and Co and Si outermost. In rev-vdW-DF2 its surface energy is 16% above that of the lowest face that was tried, (111), at chemical potentials midway between those of the film's equilibria with its two neighbouring solids. In rev-vdW-DF2's tests of this slab with Cl, CO and an adatom, a finer k-mesh than the energies' moved an energy of adsorption by up to 0.03 eV (1.8%), a wider cell (where the site was the same) by 0.02 eV (1.3%), and more held layers by 0.03 eV (1.8%), where the percentages are of those energies' mean size.", "method": "Plane-wave PAW DFT in our DFT code. rev-vdW-DF2 made the structures and vibrations, from starts that learned potentials proposed, and r²SCAN+rVV10, optB88-vdW and RPBE are single points on those structures. optB88-vdW is close kin to rev-vdW-DF2, so their agreement shows little, and RPBE has no dispersion, so it binds large fragments too weakly. A star marks what is adsorbed. Each fragment is alone in its cell on a clean face, where a film that grows is crowded and rough. Energies are electronic, with no zero-point energy unless they say so. The slab is Co30Si60, with its lowest 54 atoms held, in a cell of 1.21 nm² by 25 Å, with a dipole correction. Its k-mesh is 2×2 shifted for structures and 3×3 shifted for energies, which are extrapolated from a Gaussian smearing of 0.2 eV. Each energy had a search for lower electronic states. rev-vdW-DF2's also tested for a magnet, and the other methods have spin only where it found one. Wavenumbers are with the slab held still, so by the reduced mass the stretch of a bond to one of its atoms is too low, by up to about half where that atom is much the lighter. Reactants and products are each at their lowest found, and apart, from runs that aren't among those timed here. Atoms count as bonded within 1.22 times the sum of their covalent radii plus 0.1 Å, and hollows of different stacking aren't told apart.", "search": "The learned potential PET-MAD began 18 scans and 40 guesses with the bonds half made, and refined the lowest, which it also tried at 24 other places. Another learned potential climbed from 32 copies of the lowest tops. DFT tried 3 of the lowest paths, and a lower one may exist. Moves between sites and conformers are taken to be faster than the step. One calculator jumped between all these structures, which is the likely cause of any warning on its trajectory's energy.", "known_errors": ["Against 15 barriers of small molecules on Ru, Rh, Ir and NiAl, derived from measurements (three are those of functionals that match molecular beams, one of them RPBE), the mean absolute error was 0.41 eV (46% of the mean size) in rev-vdW-DF2, 0.50 (55%) in r²SCAN+rVV10, 0.35 (39%) in optB88-vdW and 0.16 (18%) in RPBE. On average rev-vdW-DF2 put the 7 from the gas 0.56 eV (77%) too low, the 5 splittings on the surface 0.29 eV (31%) too low and the 3 recombinations 0.28 eV (22%) too high. In rev-vdW-DF2, 29 differences between them of over 0.2 eV (0.87 on average) were 58% off, and 86% had the right sign. So rev-vdW-DF2 missed our pass mark (0.2 eV and 25%, with differences under 50% off and 85% right in sign). RPBE met it. Trends between faces are barely tested. No measured case had a halogen, a precursor or a large ligand, or was on Mo or a silicide.", "A random 162 steps were searched again on PET-MAD alone, about three times as hard and from another seed. In rev-vdW-DF2 its top was over 0.1 eV lower (about 14% of a typical barrier) in 24, and that much higher in 11. Only 10 of the lower ones were converged saddles that lead to the products, and those were at most 0.5 eV lower.", "As a test of the program alone, VASP made r²SCAN+rVV10 single points on the same structures for 1099 steps of smaller fragments without spin. Its barriers differed from our DFT code's by a mean 0.004 eV (0.6% of their mean size), and by at most 0.03."], "outcome": "On the lowest proposed path DFT found no saddle, and its products relaxed straight back to the reactants. The path may rise further, so the barrier is a lower bound for it. The top is no stationary point: DFT relaxed it with its reacting coordinates held where PET-MAD's path was highest, and with springs on any other bond within the adsorbate that was about to part.", "top_above_the_reactants_eV": {"rev-vdW-DF2": 1.08, "r²SCAN+rVV10": 1.3, "optB88-vdW": 1.02, "RPBE": 0.87, "range": "0.43 eV, 40% of their mean size (0.28 eV without RPBE)"}, "reaction_energy_eV": {"rev-vdW-DF2": 0.41, "r²SCAN+rVV10": 0.48, "optB88-vdW": 0.52, "RPBE": 0.37, "range": "0.15 eV, 34% of their mean size (0.11 eV without RPBE)", "signs": "agree"}, "rates": {"about": "By transition-state theory, at kT/h over the highest in free energy of the top and the two sides, with no tunnelling, diffusion or count of equivalent paths. Where two fragments meet, a constant is per site, and is to be multiplied by both coverages. The adsorbate's atoms vibrate harmonically on a rigid slab, with imaginary modes and those under 50 cm⁻¹ raised to that, which understates the entropy of what is loosely bound.", "°C": [200, 300, 400], "forward": {"rev-vdW-DF2_zero_point_change_to_the_top_eV": -0.04, "rev-vdW-DF2_prefactor_over_the_top_at_300_°C_per_s": "6.5e+13", "log10_rate_constant_per_s": {"rev-vdW-DF2": [2.6, 4.7, 6.1], "r²SCAN+rVV10": [0.2, 2.7, 4.4], "optB88-vdW": [3.2, 5.2, 6.5], "RPBE": [4.8, 6.4, 7.6], "range": [4.6, 3.7, 3.2], "range_without_RPBE": [3.0, 2.5, 2.1]}}, "backward": {"rev-vdW-DF2_zero_point_change_to_the_top_eV": 0.0, "rev-vdW-DF2_prefactor_over_the_top_at_300_°C_per_s": "1.2e+13", "log10_rate_constant_per_s": {"rev-vdW-DF2": [6.0, 7.2, 8.1], "r²SCAN+rVV10": [4.3, 5.9, 7.0], "optB88-vdW": [7.8, 8.7, 9.4], "RPBE": [7.7, 8.7, 9.4], "range": [3.5, 2.8, 2.4], "range_without_RPBE": [3.5, 2.8, 2.4]}}}, "in_rev-vdW-DF2": {"apart": {"SiI2CH2CHCH2*": "C to 1 Si (×2); Si to 1 Co and 1 Si; I to 1 Co and 1 Si", "CH2CHCH2*": "C to 1 Co and 1 Si; C to 1 Co; C to 1 Si", "SiI2*": "I to 1 Co (×2); Si to 1 Co and 2 Si"}, "along_the_path": {"before": {"eV_against_the_top_on_the_structures_mesh": -0.3, "parting_C6–Si9_Å": 1.97, "bonded": "Si to 1 Co; I to 1 Co"}, "top": {"eV_against_the_top_on_the_structures_mesh": 0.0, "parting_C6–Si9_Å": 2.63, "bonded": "C to 1 Si; Si to 1 Co and 1 Si; I to 1 Co"}}, "at_the_top": {"bonds_to_the_slab_Å": {"C1–Si(s)": [2.02], "Si9–Co(s)": [2.19], "Si9–Si(s)": [2.64], "I11–Co(s)": [2.66]}, "own_bonds_Å": {"C1–C4": 1.46, "C4–C6": 1.36, "Si9–I10": 2.52, "Si9–I11": 2.68}, "bader_charge_e": -0.38, "bader_charges_e": {"C1": -0.52, "C4": -0.0, "C6": -0.14, "Si9": 0.81, "I10": -0.42, "I11": -0.28}, "work_function_eV": {"clean": 5.09, "with_it": 4.74}, "d_band_centre_of_the_bonded_atoms_when_clean_eV": -1.17, "largest_move_of_a_slab_atom_Å": 0.21, "wavenumbers_cm-1": "123i 25 28 44 63 84 89 98 130 162 168 241 259 343 379 473 702 742 863 938 971 1025 1038 1189 1264 1361 1415 1547 2916 2973 3008 3040 3130", "structure_Å": "C1 0.00 0.00 2.01; H2 1.04 -0.36 1.91; H3 -0.63 -0.80 2.43; C4 -0.12 1.24 2.77; H5 0.57 2.05 2.50; C6 -1.11 1.49 3.66; H7 -1.13 2.43 4.23; H8 -1.72 0.67 4.04; Si9 -3.17 1.95 2.08; I10 -4.74 0.80 3.67; I11 -3.51 4.53 2.72; Si(s) -0.63 0.11 0.10; Co(s) -2.51 1.50 0.04; Si(s) -4.45 2.82 -0.06; Co(s) -3.68 5.02 0.11"}}, "run_times": ["a search for a fragment's poses with the learned potential PET-MAD (101 atoms): 1,172 s on 16 vCPUs (AMD EPYC).", "a search for a step's saddles with the learned potential PET-MAD (101 atoms): 3,421 s on 16 vCPUs (Intel Xeon).", "rev-vdW-DF2 search for a saddle and its ends in our DFT code, with the learned potential PET-MAD choosing the steps, 2 runs (101 atoms): 351 to 1,209 s each on 16 vCPUs (AMD EPYC, Intel Xeon).", "rev-vdW-DF2 relaxation of a slab in our DFT code (90 atoms): 25 s on 16 vCPUs (AMD EPYC).", "rev-vdW-DF2 single point on a slab in our DFT code, with a search for lower electronic states, 3 runs (90 to 101 atoms): 59 to 470 s each on 16 vCPUs (AMD EPYC, Intel Xeon).", "r²SCAN+rVV10 single point on a slab in our DFT code, with a search for lower electronic states, 2 runs (90 to 101 atoms): 132 to 270 s each on 16 vCPUs (AMD EPYC).", "optB88-vdW single point on a slab in our DFT code, with a search for lower electronic states, 2 runs (90 to 101 atoms): 58 to 154 s each on 16 vCPUs (AMD EPYC, Intel Xeon).", "RPBE single point on a slab in our DFT code, with a search for lower electronic states, 2 runs (90 to 101 atoms): 38 to 56 s each on 16 vCPUs (AMD EPYC, Intel Xeon).", "searches for saddles and their ends with a learned potential, and not DFT (101 atoms): 9 s on one shared H100.", "rev-vdW-DF2 force constants of an adsorbate by finite differences in our DFT code, 2 runs (101 atoms): 580 to 737 s each on 16 vCPUs (AMD EPYC, Intel Xeon)."]}